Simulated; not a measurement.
{"formula": "CaLaGa3O7", "space_group": "Cmm2", "property": "spin–orbit splittings at the band edges", "method": {"name": "r²SCAN with spin–orbit coupling", "program": "dft", "known_error": "In our tests on 11 semiconductors with no atom heavier than tellurium, r²SCAN's split-off energies were typically 5% under the measured ones (in Carrier and Wei, arXiv:cond-mat/0403409), while its gaps are usually too narrow, and its spin splittings have had only one test against measurement (Sakano et al., arXiv:1205.3005)."}, "notes": ["The bands, and so the gap, were made self-consistent with spin–orbit coupling, with no atom moved.", "The remaining notes are on the crystal's structure and ground state.", "The gap in r²SCAN is typically 20 to 30% too narrow, by our tests."], "values": {"r²SCAN_gap_without_the_coupling_eV": 3.97, "r²SCAN_gap_with_the_coupling_eV": 3.97, "valence_top_at": "Γ", "conduction_bottom_at": "Γ", "valence_spin_splitting_meV": 0, "valence_spin_splitting_coefficient_α_eV_Å": "under 0.05", "conduction_spin_splitting_meV": 0, "conduction_spin_splitting_coefficient_α_eV_Å": "under 0.05"}, "structure": {"cell": {"a": 11.117, "b": 11.372, "c": 5.267}, "sites": [["Ca", "4d", 0.1589, 0, 0], ["La", "4e", 0, 0.3357, 0.0256], ["Ga", "4c", 0.25, 0.25, 0.5288], ["Ga", "4d", 0.3514, 0, 0.5524], ["Ga", "4e", 0, 0.14, 0.4822], ["O", "2a", 0, 0, 0.3125], ["O", "2b", 0, 0.5, 0.7105], ["O", "4d", 0.3608, 0, 0.2108], ["O", "4e", 0, 0.1399, 0.8239], ["O", "8f", 0.124, 0.2179, 0.3166], ["O", "8f", 0.2139, 0.3756, 0.733]], "relaxed_in": "r²SCAN", "starting_structure": "a calculated one from the Materials Project"}, "ground_state": {"method": "r²SCAN", "program": "dft", "energy_above_hull_meV_per_atom": 2, "magnetic_order": "none"}, "notes_on_the_results": {"notes": ["Without the coupling, neither edge is a threefold level that lies clear of the other bands, so no split-off energy is given.", "Spins at the valence edge: the band's two branches lie within 1 meV of each other. Near Γ they have no splitting that is linear in k, or one with a coefficient under 0.05 eV Å. The fit gives about 0.037, which is too small to be resolved here.", "Spins at the conduction edge: the band's two branches lie within 1 meV of each other. Near Γ they have no splitting that is linear in k, or one with a coefficient under 0.05 eV Å."]}, "run_times": {"this_property": ["r²SCAN+SOC single point with band energies (24 atoms, 24 k-points, with a search for the band edges over many further k-points): 92 s on 16 vCPUs (AMD EPYC)."]}}